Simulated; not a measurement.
{"formula": "Sr4RhO6", "space_group": "R-3c", "property": "surface energy and band edges", "of": {"face": "(0 2 -2 1)", "terminations": ["O, with O at 0.23 Å, Sr2O (out of Sr2O2) at 0.60 Å and O at 1.02 Å beneath it as cut", "O (out of Sr2O2), with Sr2Rh at 1.06 Å beneath it as cut"]}, "method": {"name": "r²SCAN on a slab, with HSE06 for the band edges that are marked so", "program": "dft", "known_error": "Magnets with a gap are untested, and on ten faces of other crystals ionisation energies were on average 0.8 eV too low in r²SCAN and 0.4 eV off in HSE06, and up to 1.7 and 1.1 too low."}, "notes": ["The slab was started in the crystal's magnetic order, and no other was tried at the face.", "The band edges given are the crystal's own.", "The surface stress is rough: in our test on one face of a metal, it went from 0.8 to 1.9 N/m with the mesh and the thickness.", "The moments are sizes, for each element's outermost atoms, however deep those lie. Each is within a sphere whose radius is about 0.4 of its atom's shortest bond, so a change in that bond at the face changes the value by that alone.", "The cut isn't flat, but goes round some atoms.", "The cut breaks 25.7 Sr–O (2.46 to 2.78 Å) and 2.4 Rh–O (2.04 to 2.08 Å) bonds per nm², for the two new faces together.", "The slab's two sides differ, so its energy and stress are their means, and any pair of numbers is in the order of the terminations.", "The slab's atoms weren't shaken in DFT, so any distortion that orders the orbitals at the face may have been missed. In our tests with a U on six faces whose ions have a choice of orbitals, shaking lowered two surface energies, by 12 and 23%.", "The slab is bare and stoichiometric. A learned potential (PET-OMat) chose its cut and starting positions, from which r²SCAN relaxed it, with its middle held. A reconstruction may have been missed.", "The remaining notes are on the crystal's structure and ground state.", "r²SCAN can choose the wrong magnetic order, or give one to a crystal that really has none."], "caution": "Some of these results are doubtful; see the notes after them.", "values": {"mean_surface_energy_J_per_m2": 1.24, "ionisation_energy_eV": [3.88, 3.1], "electron_affinity_eV": [3.77, 2.99], "ionisation_energy_hse06_eV": [4.88, 4.29], "electron_affinity_hse06_eV": [3.41, 2.83], "work_function_eV": [3.85, 3.08], "mean_tensile_surface_stress_averaged_over_directions_N_per_m": 0.5, "outer_atoms_move_out_from_slab_middle_A": [{"O": -0.16}, {"O": -0.04}], "moment_within_spheres_of_topmost_atoms_μB": [{"Rh": 0.98}, {"Rh": 1.13}], "their_moment_within_spheres_in_the_crystal_μB": [{"Rh": 0.52}, {"Rh": 0.52}]}, "structure": {"cell": {"a": 9.725, "c": 11.852}, "sites": [["Sr", "6a", 0, 0, 0.25], ["Sr", "18e", 0.3677, 0, 0.25], ["Rh", "6b", 0, 0, 0], ["O", "36f", 0.0267, 0.1842, 0.4009]], "relaxed_in": "r²SCAN", "starting_structure": "a calculated one from the Materials Project", "slab": {"atoms": 110, "thickness_A": 19.8, "surface_cell": {"a": 9.68, "b": 9.7, "gamma": 60.4}}}, "ground_state": {"method": "r²SCAN", "program": "dft", "energy_above_hull_meV_per_atom": 0, "magnetic_order": "ferromagnetic", "kind_of_order_is_decided_in_this_method": false}, "notes_on_the_results": {"notes": ["The slab has next to no gap. That may be because its faces have states of their own or charge passes between them, but also because its d or f electrons have filled other orbitals than in the crystal, so all its values are doubtful.", "HSE06 was run on a mesh that is coarse for a slab with no gap, so its band edges are less sure.", "Another cut of this face gives 1.19 J/m², as the mean of its two sides.", "The remaining notes are on the crystal's structure and ground state.", "The magnetic order is undecided, since the lowest states are too close to rank with confidence.", "A distortion to a lower symmetry strains the crystal by up to 0.8% and shifts atoms by up to 0.04 Å, which is averaged out in the structure that is given.", "Without a U, the gap in r²SCAN of a compound with moments on an open d shell can be several times too narrow.", "The ground state leaves out spin–orbit coupling, which is strong on Rh, and can change or remove the moments, and with them the order and any gap."]}, "run_times": {"this_property": ["The learned potential PET-OMat, first guess at the structure, which DFT may not use (22 atoms): 17 s on 4 vCPUs (Intel Xeon).", "The learned potential PET-OMat, screening and relaxations of candidate slabs, 4 runs: from 55 s (at most 96 atoms, 1 face) to 4.3 min (at most 96 atoms, 10 faces) on 16 vCPUs (AMD EPYC), summing to 9.5 min.", "r²SCAN relaxation in a fixed cell, 11 runs (spin-polarised, cell with vacuum): from 2.4 min (44 atoms, 16 k-points, 6 steps) to 17 min (110 atoms, 16 k-points, 7 steps) on 16 vCPUs (AMD EPYC), summing to 72 min.", "r²SCAN single point, 23 runs (spin-polarised): from 20 s (22 atoms, 5×5×5 k-mesh) to 25 min (110 atoms, 36 k-points, cell with vacuum) on 16 vCPUs (AMD EPYC), summing to 2.4 h.", "r²SCAN single point with band energies, 5 runs (spin-polarised): from 11 s (22 atoms, 54 k-points, bands at 1 k-point) to 23 min (110 atoms, 36 k-points, bands at 14 k-points, cell with vacuum) on 16 vCPUs (AMD EPYC), summing to 58 min.", "r²SCAN single point with band energies (22 atoms, 3×3×3 k-mesh, bands at 1 k-point, spin-polarised): 19 s on 4 vCPUs (AMD EPYC).", "HSE06 single point with band energies (22 atoms, 3×3×3 k-mesh, bands at 3 k-points, spin-polarised): 83 s on 16 vCPUs (AMD EPYC).", "HSE06 single point, 4 runs (spin-polarised, cell with vacuum): from 7.0 min (44 atoms, 9 k-points) to 14 min (66 atoms, 9 k-points) on 16 vCPUs (AMD EPYC), summing to 43 min.", "Together these used 88 vCPU-hours.", "These runs were for 4 cuts of its faces together."]}}